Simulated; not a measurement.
{"formula": "ThOS", "space_group": "P4/nmm", "property": "relaxed structure and ground state", "method": {"name": "PBE0", "program": "dft", "in_general": "The crystal is relaxed with density functional theory in a plane-wave PAW code, using PBE0, a hybrid functional with a quarter of exact exchange, with spin. DFT starts from a learned potential's guess (PET-MAD or PET-OMat) where that lies near the starting structure, and from the starting structure too where the guess goes far. A few collinear magnetic orders are tried wherever a moment survives, and the relaxation keeps the starting symmetry unless such an order lowers it. All this is at 0 K, for perfectly ordered crystals, without zero-point energy, spin–orbit coupling, a Hubbard U or long-range dispersion forces. Here r²SCAN relaxes each crystal first and searches its magnetic orders. PBE0 then relaxes it again on a coarser k-mesh, and its energy is corrected to the usual mesh by the change that r²SCAN shows between the two. In HSE06, where we tested it, that leaves an error of about 2 meV per atom in an insulator, and up to 20 in a metal. Where both functionals give a crystal no moments and a gap of over 0.15 eV, and r²SCAN shows that the coarser mesh displaces its structure, that is corrected in the same way.", "caveats": ["PBE0 is meant for wide gaps. In our tests, those that it put under 5 eV were 0.5 eV too wide on average, though ZnO's and AgCl's were a little too narrow."]}, "notes": ["Thorium has no stable isotope, so this crystal is radioactive."], "structure": {"origin_choice": 2, "cell": {"a": 3.958, "c": 6.753}, "sites": [["Th", "2c", 0.25, 0.25, 0.1995], ["O", "2a", 0.75, 0.25, 0], ["S", "2c", 0.25, 0.25, 0.6383]], "relaxed_in": "PBE0", "starting_structure": "a measured one from the Crystallography Open Database", "before_relaxation": {"space_group": "P4/nmm", "origin_choice": 2, "cell": {"a": 3.958, "c": 6.747}, "sites": [["Th", "2c", 0.25, 0.25, 0.2008], ["O", "2a", 0.75, 0.25, 0], ["S", "2c", 0.25, 0.25, 0.6383]]}}, "values": {"volume_Å3_per_atom": 17.63, "density_g_per_cm3": 8.79, "formation_energy_eV_per_atom": -3.28, "band_gap_eV": 2.69, "least_direct_gap_eV": 2.69, "magnetic_order": "none"}, "measured": ["Measured at 100 K: a = 3.958 Å and c = 6.747 Å (Koscielski et al., Inorganic Chemistry, 2012; COD 4329799). The relaxed volume is 0.1% larger. In the measured cell, the relaxed fractional coordinates put every atom within 0.01 Å of its measured place."], "notes_on_the_results": {"notes": ["Relaxed ThOS: space group P4/nmm, 6 atoms in the primitive cell, 17.63 Å³ per atom, 8.79 g/cm³", "Neighbours: Th has 4 O at 2.39 Å and 5 S (1 at 2.96 and 4 at 3.01 Å) [1 more S at 3.79 Å]. O has 4 Th at 2.39 Å. S has 5 Th (1 at 2.96 and 4 at 3.01 Å). The shortest Th–Th distance is 3.88 Å.", "Formation energy: −3.280 eV per atom, from fcc Th (space group Fm-3m), O₂ molecules and orthorhombic S₈ (space group Fddd).", "Magnetism: no moments.", "r²SCAN had relaxed the crystal to 17.85 Å³ per atom.", "Band gap (PBE0): 2.69 eV, direct, at Γ. On this structure r²SCAN's gap is 1.50 eV, and direct. PBE0 is meant for wide gaps. In our tests, those that it put under 5 eV were 0.5 eV too wide on average, though ZnO's and AgCl's were a little too narrow."]}, "run_times": {"this_calculation": ["r²SCAN single point, 4 runs (6 atoms): from 5 s (75 k-points) to 15 s (384 k-points) on 4 vCPUs, summing to 32 s.", "r²SCAN relaxation (6 atoms, 96 k-points, 7 steps): 8 s on 4 vCPUs (Intel Xeon).", "PBE0 relaxation (6 atoms, 75 k-points, 5 steps): 16 s on 16 vCPUs (AMD EPYC).", "r²SCAN single point with band energies, 2 runs (6 atoms, 96 k-points): 4 s (bands at 3 k-points) and 12 s (bands at 78 k-points) on 4 vCPUs.", "PBE0 single point (6 atoms, 108 k-points): 7 s on 16 vCPUs (AMD EPYC).", "Together these used 9.9 vCPU-minutes."]}}